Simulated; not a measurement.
{"material": "NiBe", "space_group": "Pm-3m (221)", "method": "Plane-wave PAW DFT in our DFT code, on a perfect, fully ordered crystal, which may really be disordered, or stable only at another pressure or temperature. The main method, r²SCAN, relaxed it at 0 K within its space group, and searched its primitive cell for a lower electronic or magnetic state. Its Fermi surface is in r²SCAN, PBEsol, LAK (the meta-GGA of Lebeda, Aschebrock and Kümmel) and HSE06, all from that structure and any moments, with no further search. Spin–orbit coupling is left out unless it's named. The interpolated bands were cut into sheets at a row of energies, for a thermal mean at 295 K, and Chambers's formula was summed over the electrons' semiclassical orbits on them, without magnetic breakdown. Except in any section on phonons, the scattering isn't calculated. Every state is assumed to have either the same mean free path λ or the same relaxation time, whose size then cancels from the weak-field Hall coefficient.", "definitions": "The Hall tensor R is that of E = (R B) × J, and is negative for electrons. Its mean is a third of its trace. The Hall density is 1/|eR|, from that mean, and counts the carriers only for a single round pocket. ρλ is the resistivity times an equal path, and its mean is that of the mean conductivity. The Hall mobility is the size of the mean R over the mean resistivity, so in an anisotropic metal it mixes directions. It's left out where the anisotropy is extreme, or puts it above the mobility for every choice of axes. The ballistic conductance is per area of the named plane. x lies along a, y in the plane of a and b, and z at right angles to both.", "tests": "Our tests, as shares of a Hall tensor's largest component (or of 0.5e-10 m³/C, if that is more), for assumed scattering: in the main method, finer meshes and sheets moved about 4,000 metals' tensors at 0 K by a median 0.3%, about one in 100 by over 10%, and the worst by 56%. Our own sum over the triangles stands in for the orbits where the usual sheets failed, where ρλ differs over tenfold between directions, or where the tensors at 0 and 295 K lie very far apart. In PBEsol, VASP with BoltzTraP2 repeated 131 cells of up to 8 atoms within a median 2.5% for equal paths and 5% for equal times, though a tenth were over about 20% off, and the worst 73%. The finer settings moved the mean transverse magnetoresistance at 100 T nm by a median 0.3% of itself and up to 20%, where it's over 0.001%. HSE06's k-mesh is twice as coarse as the others', and neither it nor the phonons' meshes were tested.", "lab_check": "Our Hall coefficients missed their lab check, which was fixed beforehand for equal paths. In 15 nonmagnetic compounds at room temperature, two of them silicides and none an aluminide, the main method's differed from the measured ones by a median 59%, with one sign wrong, and 5 of 14 elements' signs were wrong too. For equal times the compounds' differed by 57%, with no sign wrong. With the phonons' own scattering they differed by 39%, with no sign wrong, in the 14 that gave a value. Most of the measurements are of films or were read off figures, and three doubtful ones were left out. Other studies of three of our worst misses, which we looked for only afterwards, differ from those used by up to tenfold and lie nearer to ours, so these figures may overstate our errors up to twofold.", "series": ["Crystals in Pm-3m with 1 Be and 1 X in the primitive cell: Hall coefficients", "Crystals in Pm-3m with 1 Ni and 1 X in the primitive cell: Hall coefficients"], "doubts": ["Some of these results are doubtful; see the notes after them."], "with_the_phonons'_scattering": {"method": "The linearised Boltzmann equation was solved at 295 K, at each functional's own 0 K lattice and without spin–orbit coupling, with harmonic phonons and their couplings from density-functional perturbation theory. It leaves out thermal expansion, anharmonicity, defects and all other scattering. The mean free path is ρλ over the resistivity, averaged over three axes.", "no_result": {"r²SCAN": "Its harmonic phonons have imaginary modes, of up to 0.4i meV, beside which the scattering has no converged value.", "PBEsol": "Its harmonic phonons have imaginary modes, of up to 0.79i meV, beside which the scattering has no converged value.", "RPBE": "Its harmonic phonons have imaginary modes, of up to 0.85i meV, beside which the scattering has no converged value."}}, "Hall_coefficient_at_295_K_for_assumed_scattering_1e-10_m3_C": {"r²SCAN": {"equal_mean_free_paths": -0.772, "equal_relaxation_times": 0.689}, "PBEsol": {"equal_mean_free_paths": -0.627, "equal_relaxation_times": 0.614}, "LAK": {"equal_mean_free_paths": -0.975, "equal_relaxation_times": 0.808}, "HSE06": {"equal_mean_free_paths": -1.05, "equal_relaxation_times": 0.688}}, "its_mean_for_equal_paths": {"sign": "All 4 methods with a value have it negative, though they share that assumption.", "range_across_methods_1e-10_m3_C": 0.423, "as_percent_of_their_mean_size": 49.0, "equal_times_give_the_opposite_sign_in": ["r²SCAN", "PBEsol", "LAK", "HSE06"]}, "by_band_in_r²SCAN_for_equal_paths": {"about": "The bands near the Fermi level, upwards in energy, but for those with next to no part. Two that a screw axis sticks together on a face of the zone count as one.", "bands": [{"percent_of_the_conductivity": 35.5, "part_of_the_mean_Hall_coefficient_1e-10_m3_C": 0.57}, {"percent_of_the_conductivity": 64.5, "part_of_the_mean_Hall_coefficient_1e-10_m3_C": -1.34}]}, "magnetoresistance": {"about": "The rise of the resistivity in a field, in % and to no finer than 0.001, for equal paths. It depends only on the field times the path. A mean is over fields and currents along x, y and z. These values have no lab check.", "transverse_mean": {"r²SCAN": {"100 T nm": 0.72, "1000 T nm": 22.0}, "PBEsol": {"100 T nm": 0.68, "1000 T nm": 21.0}, "LAK": {"100 T nm": 0.69, "1000 T nm": 23.0}, "HSE06": {"100 T nm": 0.72, "1000 T nm": 24.0}}, "longitudinal_mean": {"r²SCAN": {"100 T nm": 0.077, "1000 T nm": 2.0}, "PBEsol": {"100 T nm": 0.073, "1000 T nm": 2.0}, "LAK": {"100 T nm": 0.074, "1000 T nm": 1.9}, "HSE06": {"100 T nm": 0.076, "1000 T nm": 2.0}}}, "Fermi_surface": {"r²SCAN": {"rho_lambda_1e-16_ohm_m2": 7.63, "mean_speed_1e5_m_s": 6.61, "ballistic_conductance_1e15_S_m2": {"(001)": 0.997, "(110)": 0.964, "(111)": 0.993}}, "PBEsol": {"rho_lambda_1e-16_ohm_m2": 7.15, "mean_speed_1e5_m_s": 6.22, "ballistic_conductance_1e15_S_m2": {"(001)": 1.05, "(110)": 1.03, "(111)": 1.07}}, "LAK": {"rho_lambda_1e-16_ohm_m2": 8.64, "mean_speed_1e5_m_s": 6.92, "ballistic_conductance_1e15_S_m2": {"(001)": 0.91, "(110)": 0.847, "(111)": 0.862}}, "HSE06": {"rho_lambda_1e-16_ohm_m2": 9.0, "mean_speed_1e5_m_s": 9.13, "ballistic_conductance_1e15_S_m2": {"(001)": 0.881, "(110)": 0.814, "(111)": 0.821}}}, "at_0_K": {"Hall_coefficient_1e-10_m3_C": {"r²SCAN": {"equal_mean_free_paths": -1.25, "equal_relaxation_times": 0.691}}, "largest_change_of_a_component_with_finer_meshes_and_sheets_in_r²SCAN": {"equal_mean_free_paths": {"1e-10_m3_C": 0.001, "percent_of_the_largest_component": 0.1}, "equal_relaxation_times": {"1e-10_m3_C": 0.0, "percent_of_the_largest_component": 0.1}}}, "copper_calculated_likewise": {"Hall_coefficient_at_295_K_1e-10_m3_C": {"with_the_phonons'_scattering": {"r²SCAN": -0.399, "PBEsol": -0.389, "RPBE": -0.477}, "equal_mean_free_paths": {"r²SCAN": -0.357, "PBEsol": -0.358, "LAK": -0.35, "HSE06": -0.375}, "equal_relaxation_times": {"r²SCAN": -0.452, "PBEsol": -0.453, "LAK": -0.444, "HSE06": -0.472}}, "transverse_magnetoresistance_at_100_T_nm_percent": {"r²SCAN": 0.027, "PBEsol": 0.027, "LAK": 0.027, "HSE06": 0.028}}, "structure_in_r²SCAN": {"conventional_cell": {"lengths_A": [2.5885, 2.5885, 2.5885], "angles_deg": [90.0, 90.0, 90.0]}, "primitive_vectors_A": [[2.5885, 0.0, 0.0], [0.0, 2.5885, 0.0], [0.0, 0.0, 2.5885]], "fractional_sites": [["Ni", 0.0, 0.0, 0.0], ["Be", 0.5, 0.5, 0.5]]}, "notes_on_the_results": {"doubts": ["Its lattice has imaginary harmonic phonons at 295 K in r²SCAN, PBEsol and RPBE, of up to 0.85i meV. Whether the real crystal keeps this structure wasn't calculated.", "The mean Hall coefficient's sign depends on the scattering: r²SCAN's for equal paths is the opposite of that for equal times, and so may be wrong."]}, "run_times": ["r²SCAN relaxation of the crystal, with a search for lower electronic states, in our DFT code (2 atoms): 39 s on 32 vCPUs (Intel Xeon).", "r²SCAN Fermi sheets at 295 K, with their orbits in a magnetic field, in our DFT code (2 atoms): 64 s on 16 vCPUs (AMD EPYC 9755).", "r²SCAN Fermi sheets at 0 K, with their orbits in a magnetic field, in our DFT code, 2 runs (2 atoms): 11 to 14 s each on 16 vCPUs (AMD EPYC 9755, Intel Xeon).", "PBEsol Fermi sheets at 295 K, with their orbits in a magnetic field, in our DFT code (2 atoms): 42 s on 16 vCPUs (AMD EPYC 9755).", "LAK Fermi sheets at 295 K, with their orbits in a magnetic field, in our DFT code (2 atoms): 51 s on 16 vCPUs (AMD EPYC 9755).", "HSE06 Fermi sheets at 295 K, with their orbits in a magnetic field, in our DFT code (2 atoms): 27 s on 16 vCPUs (AMD EPYC).", "r²SCAN phonons and their Hall coefficient, in our DFT code (2 atoms): 250 s on 32 vCPUs (AMD EPYC).", "PBEsol relaxation of the crystal, with a search for lower electronic states, in our DFT code (2 atoms): 25 s on 32 vCPUs (Intel Xeon).", "PBEsol phonons and their Hall coefficient, in our DFT code (2 atoms): 209 s on 32 vCPUs (AMD EPYC).", "RPBE relaxation of the crystal, with a search for lower electronic states, in our DFT code (2 atoms): 17 s on 32 vCPUs (Intel Xeon).", "RPBE phonons and their Hall coefficient, in our DFT code (2 atoms): 273 s on 32 vCPUs (AMD EPYC 9755)."]}